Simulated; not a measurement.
{"formula": "RbTlPbS2", "space_group": "C2/m", "property": "relaxed structure and formation energy", "method": {"name": "r²SCAN+rVV10", "program": "dft"}, "notes": ["The values with spin–orbit coupling rest on a further run, with no atom moved. All the others leave it out. In our tests on four compounds of Pb, formation energies lay 0.12 eV per atom below measured enthalpies on average without the coupling, and 0.03 below with it.", "The hull is built from a list of measured and predicted phases of these elements, in the same method. Most of those were relaxed by a learned potential and then loosely by DFT, which in a few left the potential's cell as it was.", "Without spin–orbit coupling, which lowers free atoms of Tl, Pb, Bi and Po, the cohesive energy is too high.", "A label such as S1 counts that element's sites, in the structure's order.", "The formation energy is relative to bcc Rb, hcp Tl, fcc Pb and orthorhombic S₈.", "Without spin–orbit coupling, a narrow gap in r²SCAN+rVV10 of a compound of Sb, Te, Hg or Tl can be too wide as well as too narrow.", "With spin–orbit coupling a gap in r²SCAN+rVV10 is usually too narrow, so it needn't be nearer the real one than the gap without."], "caution": "Some of these results are doubtful; see the notes after them.", "values": {"formation_energy_eV_per_atom": -0.73, "energy_above_hull_meV_per_atom": 90, "cohesive_energy_eV_per_atom": 3.22, "band_gap_eV": 0.99, "gap_is_direct": false, "least_direct_gap_eV": 1.06, "density_g_per_cm3": 5.73, "volume_Å3_per_atom": 32.55, "magnetic_order": "none", "formation_energy_with_spin_orbit_eV_per_atom": -0.68, "band_gap_with_spin_orbit_eV": 0.89, "least_direct_gap_with_spin_orbit_eV": 0.96, "dimensions_of_bonding": 3, "is_polar": false, "nearest_neighbours_Å": {"Pb–S": 2.63, "Tl–S": 2.91, "Rb–S": 3.28}, "neighbours": {"Rb": "5 S (4 at 3.28 to 3.46 and 1 at 3.91 Å) and 2 Tl at 3.78 Å", "Tl": "3 S (1 at 2.91 and 2 at 2.92 Å), 2 Tl at 3.42 Å and 2 Rb at 3.78 Å", "Pb": "3 S (1 at 2.63 and 2 at 2.71 Å) [PbS₃ trigonal pyramid]", "S1": "2 Pb at 2.71 Å, 1 Tl at 2.91 Å and 2 Rb at 3.28 and 3.91 Å", "S2": "1 Pb at 2.63 Å, 2 Tl at 2.92 Å and 3 Rb (2 at 3.29 and 1 at 3.46 Å)"}, "shortest_distances_of_other_pairs_Å": {"Pb–Pb": 3.51, "Tl–Pb": 3.87, "Rb–Pb": 3.96}, "lowest_mixture_of_other_formulas": [{"formula": "RbTl3PbS3", "space_group": "P2_1/m", "share_of_atoms": 0.533, "formation_energy_eV_per_atom": -0.663, "structure_is_from": "our own calculations"}, {"formula": "Rb2Pb2S3", "space_group": "C2/c", "share_of_atoms": 0.467, "formation_energy_eV_per_atom": -0.96, "structure_is_from": "OQMD"}], "energy_above_that_mixture_meV_per_atom": 72}, "structure": {"cell": {"a": 18.407, "b": 4.31, "c": 8.684, "beta": 109.12}, "sites": [["Rb", "4i", 0.1298, 0, 0.3052], ["Tl", "4i", 0.2374, 0, 0.8408], ["Pb", "4i", 0.4472, 0, 0.2909], ["S", "4i", 0.0928, 0, 0.9087], ["S", "4i", 0.3272, 0, 0.3911]], "relaxed_in": "r²SCAN+rVV10", "before_relaxation": {"source": "a calculated one from the Alexandria database", "space_group": "C2/m", "cell": {"a": 20.458, "b": 4.318, "c": 8.7, "beta": 101.61}, "sites": [["Rb", "4i", 0.0982, 0, 0.2402], ["Tl", "4i", 0.2265, 0, 0.7199], ["Pb", "4i", 0.4394, 0, 0.3177], ["S", "4i", 0.0994, 0, 0.8695], ["S", "4i", 0.3428, 0, 0.4792]]}}, "notes_on_the_results": {"notes": ["DFT reaches this structure both by itself and after a learned potential has taken the relaxation's first steps. No distortion of lower symmetry was looked for, except any that an order of spins or orbitals brings, so the crystal may be unstable against one.", "The crystal's relaxation moved far from the starting structure.", "Through its 3 S, Tl shares edges with 2 Pb, and corners with 2 Tl (Tl–S–Tl 95°). Through its 3 S, Pb shares edges with 2 Tl, and corners with 2 Pb (Pb–S–Pb 105°). That count leaves out Rb.", "The crystal's strongest bonds, judged by their lengths, formed layers before its relaxation, and now form a three-dimensional network. A bond that joins them, Tl–Tl, has shortened from 5.24 to 3.42 Å.", "The crystal lies 90 meV per atom above another structure of this formula, one from our own calculations in space group P2_1/m. That structure has a formation energy of −0.820 eV per atom and 30.7 Å³ per atom, and is listed with 10 atoms in its primitive cell. On its own mesh of k-points, that structure's gap is 1.1 eV in r²SCAN+rVV10.", "No moments survive from a start with parallel spins.", "The band gap is indirect, from a point near k = (0.65, 0, −0.44) to Γ. The least direct gap lies at a point near k = (0.5, 0, −0.25). Here k is in the reciprocal axes of the conventional cell.", "Spin–orbit coupling changes the gap by at most a third, and on average narrows the direct gaps by under a third of the least one, so the bands are taken not to be inverted by it."], "on_the_method": {"known_error": "On compounds with a large volume per atom in our tests, it missed measured formation enthalpies by 0.06 eV per atom and volumes by 1.7% on average. Its competing phases and elements may have used any of our builds. Put on one zero, their energies agreed within 0.13 meV per atom in nine of ten, but about one magnetic run in fifty ended in another state."}}, "run_times": {"relaxation_and_ground_state": ["The learned potential PET-MAD, first guess at the structure, which DFT may not use (10 atoms): 24 s on 4 vCPUs (Intel Xeon).", "r²SCAN+rVV10 single point, 3 runs (10 atoms): from 16 s (24 k-points) to 33 s (36 k-points, spin-polarised) on 4 vCPUs (Intel Xeon), summing to 81 s.", "r²SCAN+rVV10 single point (10 atoms, 135 k-points): 8 s on 16 vCPUs (Intel Xeon).", "r²SCAN+rVV10 relaxation, 2 runs (10 atoms): 13 s (25 k-points, 12 steps) and 16 s (60 k-points, 7 steps) on 16 vCPUs (Intel Xeon).", "r²SCAN+rVV10 relaxation (10 atoms, 24 k-points, 2 steps): 15 s on 4 vCPUs (Intel Xeon).", "r²SCAN+rVV10 single point with band energies (10 atoms, 36 k-points, bands at 65 k-points): 5 s on 16 vCPUs (AMD EPYC).", "r²SCAN+rVV10 single point with band energies, 2 runs (10 atoms, 36 k-points): 14 s (bands at 21 k-points) and 16 s (bands at 11 k-points) on 4 vCPUs (Intel Xeon).", "r²SCAN+rVV10+SOC single point with band energies, 2 runs (10 atoms, 24 k-points): 11 s (bands at 11 k-points) and 13 s (with a search for the band edges over many further k-points) on 16 vCPUs (Intel Xeon).", "Together these used 28 vCPU-minutes."]}}